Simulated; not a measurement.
{"formula": "Ba2ThHfO6", "space_group": "I4/m", "property": "spin–orbit splittings at the band edges", "method": {"name": "r²SCAN with spin–orbit coupling", "program": "dft", "known_error": "In our tests on 11 semiconductors with no atom heavier than tellurium, r²SCAN's split-off energies were typically 5% under the measured ones (in Carrier and Wei, arXiv:cond-mat/0403409), while its gaps are usually too narrow, and its spin splittings have had only one test against measurement (Sakano et al., arXiv:1205.3005)."}, "notes": ["The bands, and so the gap, were made self-consistent with spin–orbit coupling, with no atom moved.", "The crystal has an inversion, which with time reversal keeps every level twofold, so no band's spins are split.", "Coordinates of k are in the reciprocal axes of the conventional cell.", "The remaining notes are on the crystal's structure and ground state.", "The gap in r²SCAN is typically 20 to 30% too narrow, by our tests.", "With spin–orbit coupling a gap in r²SCAN is usually too narrow, so it needn't be nearer the real one than the gap without."], "caution": "Some of these results are doubtful; see the notes after them.", "values": {"r²SCAN_gap_without_the_coupling_eV": 4.72, "r²SCAN_gap_with_the_coupling_eV": 4.45, "valence_top_at": "zone-boundary point k = (0.5, 0.5, 0.5)", "conduction_bottom_at": "Γ", "valence_spin_splitting_meV": 0, "valence_spin_splitting_coefficient_α_eV_Å": 0, "conduction_spin_splitting_meV": 0, "conduction_spin_splitting_coefficient_α_eV_Å": 0}, "structure": {"cell": {"a": 6.11, "c": 8.79}, "sites": [["Ba", "4d", 0, 0.5, 0.25], ["Th", "2a", 0, 0, 0], ["Hf", "2b", 0, 0, 0.5], ["O", "4e", 0, 0, 0.2614], ["O", "8h", 0.2124, 0.3123, 0]], "relaxed_in": "r²SCAN", "starting_structure": "a calculated one from the Alexandria database"}, "ground_state": {"method": "r²SCAN", "program": "dft", "energy_above_hull_meV_per_atom": 39, "magnetic_order": "none"}, "notes_on_the_results": {"notes": ["Without the coupling, the conduction edge at Γ has three levels within 9.0 meV. With it, the second pair of levels there lies 59 meV higher than the first, and the third 162 meV higher. The closest fit to one threefold level has a split-off energy of 132 meV, with the reverse of the coupling's sign in p orbitals. That doesn't count as a value, since they may be unrelated f levels of Th.", "Without the coupling, the valence edge isn't a threefold level that lies clear of the other bands, so it gets no split-off energy."]}, "run_times": {"this_property": ["r²SCAN+SOC single point with band energies (10 atoms, 4×4×4 k-mesh, with a search for the band edges over many further k-points): 15 s on 16 vCPUs (Intel Xeon)."]}}